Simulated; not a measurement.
{"property": "core-level binding energies and their shifts (XPS)", "surface": "bare Si(100), with buckled dimers (p(2×2))", "species": "Si2H6 (disilane), after a reaction on the surface. It is split into 2 × SiH3 (bonded to the surface's Si). Within the adsorbate 1 Si–Si bond opened.", "structure_from": "r²SCAN+rVV10 in our DFT code relaxed it, after a search with a learned potential. That search was for the whole adsorbate and met this product on the way, so other products may lie lower, and the barrier to it wasn't calculated. In that functional it lies at -2.58 eV from the clean slab and the free adsorbate.", "series": ["Core levels of the products of the adsorption of Si2H6 on the bare (100) faces of group IV, changing the crystal", "Core levels of the products of the adsorption of Si2H6 on Si(100), changing how the surface is ended"], "slab": "The slab was cut from the bulk crystal, with 7 atomic layers and an H-capped back. The lowest 2 layers and their H are held. Here its cell has 58 Si and 22 H in all, on 1.18 nm², which makes 0.85 of the added species per nm². The p(2×2) buckling stands in for the real face's closely related c(4×2).", "definition": "A binding energy is the energy that takes one electron out of that atom's core shell, with the other electrons relaxed and the nuclei held, as in the main line of an X-ray photoelectron spectrum (XPS). It counts from the clean face's vacuum level, with the substrate's own lines held where they are on the clean face, as spectra are aligned in practice. A measured spectrum counts from the sample's Fermi level, and so lies several eV lower, so it's the distances between the lines here, the substrate's included, that compare with one. A shift is this line less the other, so that a positive one is a higher binding energy. Its initial-state part is the change in the depth of the shell's Kohn–Sham level without a hole, and its final-state part is the rest, which is negative where the hole is better screened. Satellites, multiplets and vibrations are left out.", "method": "Plane-wave PAW DFT in VASP 6.6.1, in r²SCAN, HSE06 and PBEsol, all on that one structure, with a cutoff of 450 eV, real-space projectors, Gaussian smearing of 0.05 eV, a shifted 2×2 mesh, and the Coulomb kernel cut off across the vacuum. The PAW files are Si_GW and H. Each energy is the difference of two self-consistent total energies, with and without the hole (ΔSCF). The hole is spherical and has no spin, and the rest of the core is frozen. The runs have no spin. The electron leaves the slab. Our own classical correction turns the thin slab, with a hole in every cell, into a thick solid with one hole. It treats the hole as a charge in a layered dielectric (after Komsa and Pasquarello, Phys. Rev. Lett. 110, 095505, 2013), whose permittivity is the slab's own answer to a field in r²SCAN. With a hole the bands' fillings are held, with few or no empty bands, so VASP's warnings of too few bands and of their order are expected. The energy is minimised until a step gains under 3 meV, or for at most 16 steps (twice, if those still gain over 30), in PBEsol from the ground state's orbitals, and then in each other functional from the last one's. That aims at the state which grows out of the ground state, though where the hole pulls an empty level down, electrons can drift into it. HSE06 took one point of that mesh, plus r²SCAN's change from there to the whole mesh. Charges are Bader's, from critic2, and count the hole's own. They're only a rough guide to a shift, since a hole makes its atom's basin swell, and the border between two atoms of one element moves easily. So a species' gain of Bader electrons overstates what the hole draws from the slab, most of all where its atom is bonded to the surface. A bond here is a distance within about 0.4 Å of the sum of two covalent radii. For H that is 0.3 Å, so a line's fragment may be named without an H that bridges to the surface.", "scale": "The calculation gives only differences, so each functional is made to match one measured line of each element, which no shift depends on: Si 2p3/2 at 107.1 eV in SiH4 gas (our estimate from the 107.3 eV that Ozaki et al., 2016 give for Si 2p, which we take for the doublet's centre).", "known_errors": "Our lab check was on bare and ended faces of Si, Ge, diamond and SiC, small organic molecules on Si and Ge, and bare III–V faces. r²SCAN missed 31 measured shifts between two lines of one element in one sample by 0.12 eV on average, or 25% of their mean size (HSE06 by 0.12 eV and PBEsol by 0.14 eV), and by 0.6 at most, and had the right sign in 24 of the 25 of 0.2 eV or more. It missed 6 distances between lines of unlike elements by 0.17 eV on average, or 0.06% (HSE06 by 0.16 eV and PBEsol by 0.24 eV), and by 0.3 at most. In a change of those from one species or surface to another it missed by 0.23 eV, or 25% of the changes' mean size. That met our own marks. It had no case like this one, with such a species on this sort of substrate, so these values' errors may be larger. On the molecules by which we chose the PAW files, r²SCAN's shifts differed on average from those of all-electron PySCF, whose whole core relaxes, by 0.18 eV for Si (7%; 6 molecules; 0.11 eV in the final-state part alone). In tests on a few insulators and semiconductors, a line moved by 0.03 eV on average and 0.16 at most with the holes twice as far apart, at the same coverage (21 holes, in PBEsol); by 0.03 eV on average and 0.10 at most with a thicker slab (9 holes, in PBEsol); by 0.01 eV on average and 0.08 at most with a finer k-mesh (15 holes, in PBEsol); by 0.03 eV on average and 0.13 at most with a cutoff of 600 eV and exact projectors (9 holes, in r²SCAN). No shift of a surface species from a free molecule was checked against measurements, and such a one also has the error of the face's vacuum level. The lines are for this coverage, and include the field of the species in the other cells. In three PBEsol tests outside metals, a quarter of the coverage moved a line by 0.14 to 0.37 eV, or 14 to 27% of the species' change to the vacuum level. A line also depends on its structure: bonds 0.02 Å shorter moved one molecule's Hf 4f by 0.22 eV.", "substrate": {"about": "Its own lines are of a hole on one atom near the clean slab's middle, which is only 4 Å under its outermost atoms, moved by their initial-state shifts to the mean of that element's atoms there.", "binding_energy_eV": {"Si 2p3/2": {"r²SCAN": 104.24, "HSE06": 104.29, "PBEsol": 104.34}}, "standard_deviation_of_those_atoms'_levels_in_r²SCAN_eV": {"Si": 0.17}, "electronic_permittivity_in_the_slab's_middle_in_r²SCAN": 12.6, "change_of_the_vacuum_level_from_the_clean_face's_in_r²SCAN_eV": -0.17}, "lines": [{"line": "Si 2p3/2", "atom": "Si1", "which_is": "Si in SiH3, bonded to 3 H, and to Si of the surface", "atoms_like_it_with_itself": 2, "bond_lengths_ang": {"H": [1.49, 1.49, 1.49], "surface Si": [2.34]}, "height_over_the_clean_face's_outermost_heavy_atom_ang": 1.9, "binding_energy_eV": {"r²SCAN": 104.93, "HSE06": 104.94, "PBEsol": 104.91}, "shifts": [{"from": "the substrate's own line", "eV": {"r²SCAN": 0.69, "HSE06": 0.64, "PBEsol": 0.57}, "initial-state_part_in_r²SCAN_eV": -0.44, "final-state_part_in_r²SCAN_eV": 1.13}, {"from": "free Si2H6's Si bonded to 3 H and Si", "eV": {"r²SCAN": -1.65, "HSE06": -1.66, "PBEsol": -1.71}, "initial-state_part_in_r²SCAN_eV": 0.35, "final-state_part_in_r²SCAN_eV": -2.0}], "in_r²SCAN": {"bader_charge_without_and_with_the_hole_e": [2.04, 0.82], "species'_gain_of_bader_electrons_with_the_hole": 0.91, "range_of_the_like_atoms'_initial-state_shifts_from_this_one_eV": [0.0, 0.22], "correction_for_the_hole's_images_already_included_eV": 2.71}}, {"line": "Si 2p3/2", "atom": "Si2", "which_is": "surface Si bonded to 3 Si, and to Si of the species", "atoms_like_it_with_itself": 2, "bond_lengths_ang": {"Si": [2.37, 2.37, 2.41], "species Si": [2.34]}, "height_over_the_clean_face's_outermost_heavy_atom_ang": -0.3, "binding_energy_eV": {"r²SCAN": 104.17, "HSE06": 104.23, "PBEsol": 104.29}, "shifts": [{"from": "the substrate's own line", "eV": {"r²SCAN": -0.08, "HSE06": -0.07, "PBEsol": -0.05}, "initial-state_part_in_r²SCAN_eV": -0.19, "final-state_part_in_r²SCAN_eV": 0.11}], "in_r²SCAN": {"bader_charge_without_and_with_the_hole_e": [-0.12, -1.49], "range_of_the_like_atoms'_initial-state_shifts_from_this_one_eV": [0.0, 0.26], "correction_for_the_hole's_images_already_included_eV": 2.42}}], "agreement_of_the_functionals": {"shifts_whose_sign_they_agree_on": 2, "shifts_whose_sign_they_disagree_on": 0, "other_shifts_within_0.1_eV_of_zero_in_one_or_more": 1, "their_mean_span": "0.07 eV, or 9% of the shifts' mean size"}, "clean_face's_top_atoms'_binding_energies_in_r²SCAN_eV": ["Si bonded to 3 Si, 0.0 Å deep: 103.74", "Si bonded to 4 Si, 1.5 Å deep: 104.27", "Si bonded to 3 Si, 0.7 Å deep: 104.46"], "structure": {"about": "In Å, with z along the outward normal. The atoms with lines are numbered, and the rest of the species and the slab's nearest atoms follow.", "cell_ang": [[10.872, 0.0, 0.0], [0.0, 10.872, 0.0], [0.0, 0.0, 22.0]], "atoms": ["Si1 0.00 0.00 0.00", "Si2 -0.55 0.54 -2.21", "Si -3.00 2.96 -0.10", "H -3.58 1.83 0.66", "H -1.88 3.55 0.67", "H -4.04 4.00 -0.30", "H 0.47 1.21 0.72", "H 1.08 -1.02 0.01", "H -1.19 -0.54 0.70", "Si -2.25 2.24 -2.20", "Si -1.57 -1.23 -3.40", "Si 1.22 1.56 -3.40", "Si 3.09 -3.10 -1.93", "Si -2.77 0.06 -4.95", "Si -0.07 2.76 -4.95"]}, "run_times": ["the ground state of a slab in VASP, in PBEsol and then r²SCAN, with its answer to a field (80 atoms): 304 s on 16 vCPUs (Intel Xeon).", "the ground state of a slab in VASP, in PBEsol and then r²SCAN and then HSE06 (80 atoms): 284 s on 16 vCPUs (Intel Xeon).", "a core hole of a slab in VASP, in PBEsol and then r²SCAN, 2 runs (80 atoms): 199 to 217 s each on 16 vCPUs (AMD EPYC).", "a core hole of a slab in VASP, in PBEsol and then r²SCAN and then HSE06, 2 runs (80 atoms): 251 to 359 s each on 16 vCPUs (AMD EPYC)."]}